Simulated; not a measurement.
{"formula": "SnO", "space_group": "P4/nmm", "property": "point defect", "of": {"defect": "F on O's site"}, "method": {"name": "r²SCAN+rVV10 supercell at one k-point, searched from several starting structures in PBEsol, corrected for its size, and set against HSE06's band edges, with the energies of the states that are stable or nearly so from a larger supercell of 100 atoms", "program": "VASP 6.6.1, with our DFT code for the band edges and the permittivity, and pydefect 0.10.1 for the correction", "known_error": "Twenty donors' levels were 0.15 eV from measured ones on average, but the seven deeper than 0.1 eV were 0.4 off and the worst 1.4; formation energies were 0.5 eV off for Schottky and Frenkel pairs, nearly all in halides, and a like calculation of neutral oxygen vacancies was 0.8 eV off; those tests had no larger supercell and no host whose gap r²SCAN closes."}, "notes": ["Charges from +1 to −1 were calculated, in a supercell of 48 atoms whose images lie 9.7 Å apart. There, at one mean-value k-point, away from Γ, VASP relaxed eight defect structures with PBEsol, and then, with r²SCAN+rVV10, the best at each charge that the defect held. A relaxation stops, often at its first step in the second functional, once it is predicted to gain under 4 meV more in the first or 8 meV in the second, and that gain is counted. One that runs out of steps may have up to 50 meV left. The size correction (after Kumagai and Oba) uses a static permittivity of 12 to 22 by axis, from our DFT code's perturbation theory with r²SCAN. That functional gives this crystal next to no gap, so the permittivity is a rough one, from a coarse k-mesh that avoids the points of high symmetry.", "F₂ and O₂ are taken as no richer than at 1000 K and 1 bar, and all else is at 0 K.", "The values leave out spin–orbit coupling."], "caution": "Some of these results are doubtful; see the notes after them.", "values": {"host_band_gap_eV": 0.27, "stable_charges": [1, 0], "further_charges_may_be_stable": true, "transition_levels": [{"charges": "+1/0", "above_valence_band_eV": 0.26, "below_conduction_band_eV": 0.01, "kind": "shallow donor"}], "formation_energy_with_fermi_level_at_valence_band_top_eV": {"+1": 0.29, "0": 0.55}, "formation_energy_with_fermi_level_in_mid_gap_eV": 0.42, "growth_for_these_energies": {"favours_the_defect": "most", "chemical_potentials_from_elements_at_0_K_eV": {"F": -3.66, "O": -2.93}, "in_equilibrium_with": ["the phases into which the crystal would decompose, in its place", "elemental Sn", "solid SnF₂ from the Materials Project"]}}, "structure": {"origin_choice": 2, "cell": {"a": 3.794, "c": 4.767}, "sites": [["Sn", "2c", 0.25, 0.25, 0.2403], ["O", "2a", 0.75, 0.25, 0]], "relaxed_in": "r²SCAN+rVV10", "starting_structure": "a measured one from the Crystallography Open Database"}, "ground_state": {"method": "r²SCAN+rVV10", "program": "our DFT code", "energy_above_hull_meV_per_atom": 39, "magnetic_order": "none"}, "notes_on_the_results": {"notes": ["Aligned by the mean electrostatic potential, HSE06's valence-band top lies 0.16 eV below r²SCAN+rVV10's, and its conduction-band bottom 0.09 eV above r²SCAN+rVV10's, whose gap is 0.02 eV with the supercell's settings. Since its bands meet or nearly do, r²SCAN+rVV10's edges needn't be the same states as HSE06's, so whatever rests on them is rough. Unless it is said below, a deep level stays put while those edges move, so its depth changes by that edge's shift.", "With r²SCAN+rVV10, VASP also relaxed the states that are stable or nearly so in a larger supercell, of 100 atoms whose images lie 12.3 Å apart, and corrected them likewise. That changed their energies by 0.00 eV at +1. The results include those changes, while the structures and any other state's energy are the first cell's. Counting from the valence-band top, the first cell alone gave (+1/0) shallow, about 0.011 eV from the conduction-band bottom by a hydrogen-like model.", "The level (+1/0) is shallow: no deeper state of its electron was found by a search that began in PBEsol, and a hydrogen-like model with a calculated band mass of 0.28 free-electron masses binds it by roughly 0.011 eV.", "At a charge of +1, it has 4 Sn at 2.36 Å and 4 O at 2.62 Å, where O had 4 Sn at 2.22 Å and 4 O at 2.68 Å.", "These energies put the crystal 39 meV per atom above its competing phases of other formulas, so it is taken as level with them, which narrows the chemical potentials' range or fixes them.", "A DX centre isn't ruled out, since the search has missed that deep state of charge −1 in other such donors. With so narrow a gap in r²SCAN the bands are far from parabolic, so the band mass is rough, and so is a shallow level's depth. Only the nearest neighbours are listed, so longer bonds may be left out.", "The remaining notes are on the crystal's structure and ground state.", "Only estimates put some other structures of this formula higher, so one may still be lower. They rest partly on a stored DFT result in our DFT code's r²SCAN+rVV10, and partly on structures that a learned potential relaxed, and DFT didn't.", "The ground state's bands, in r²SCAN+rVV10, touch or overlap only slightly, and that functional can close a real gap."]}, "run_times": {"this_property": ["Our DFT code, r²SCAN single point, 2 runs (4 atoms): 3 s (150 k-points) and 3 s (588 k-points) on 4 vCPUs (AMD EPYC).", "Our DFT code, r²SCAN single point with band energies, 3 runs (4 atoms): from 3 s (320 k-points, bands at 12 k-points) to 4 s (320 k-points, bands at 175 k-points) on 4 vCPUs (AMD EPYC), summing to 10 s.", "Our DFT code, r²SCAN single point with band energies (4 atoms, 320 k-points, bands at 899 k-points): 4 s on 16 vCPUs (AMD EPYC).", "Our DFT code, HSE06 single point with band energies (4 atoms, 216 k-points, bands at 1 k-point): 10 s on 16 vCPUs (AMD EPYC).", "Our DFT code, r²SCAN DFPT permittivity and Born charges with their ground state (4 atoms, 108 k-points): 29 s on 4 vCPUs (AMD EPYC).", "Our DFT code, r²SCAN DFPT Γ-point phonons with their ground state (4 atoms, 108 k-points): 23 s on 4 vCPUs (AMD EPYC).", "pydefect, finite-size charge corrections, 8 runs: 2 s each on 4 vCPUs, summing to 16 s.", "Its runs, timed or not, include those on the perfect crystal, and any on an element, but not those behind its hull of competing phases."]}}